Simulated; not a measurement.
{"formula": "Ba6Sc2Al4O15", "space_group": "P2/c", "property": "point defect", "of": {"defect": "Al on Sc's site"}, "method": {"name": "HSE06 supercell at one k-point, with the atoms held where r²SCAN left them after a search in PBEsol, and corrected for its size", "program": "VASP 6.6.1, with our DFT code for the band gap and the permittivities, and pydefect 0.10.1 for the correction", "known_error": "This sort of defect wasn't checked systematically, but donors' levels deeper than 0.1 eV were 0.3 eV from measured ones on average, and anion vacancies' 0.5 eV; it binds localised holes less deeply than our study in r²SCAN, by up to 2 eV in the widest gaps."}, "notes": ["Charges from +2 to −2 were calculated, in a supercell of 108 atoms whose images lie 9.7 Å apart. There, at one mean-value k-point, away from Γ, VASP relaxed 19 defect structures with PBEsol, and then, with r²SCAN, the best at each charge that the defect held. A relaxation stops, often at its first step in the second functional, once it is predicted to gain under 4 meV more in the first or 8 meV in the second, and that gain is counted. One that runs out of steps may have up to 50 meV left. The size correction (after Kumagai and Oba) uses a static permittivity of 15 to 23 by axis.", "An electron that might trap itself beside it wasn't sought. This Al has its usual valence at a charge of 0, so at −2 the last electrons may be trapped on the host's atoms beside it. This Al has no valence electron left to give once the defect's charge is 0, so at +2 the further holes are on the host's atoms. Only the nearest neighbours are listed, so longer bonds may be left out.", "The remaining notes are on the crystal's structure and ground state.", "The gap in r²SCAN is typically 20 to 30% too narrow, by our tests."], "caution": "Some of these results are doubtful; see the notes after them.", "values": {"host_band_gap_eV": 5.37, "stable_charges": [2, 1, 0, -2], "further_charges_may_be_stable": true, "transition_levels": [{"charges": "+2/+1", "above_valence_band_eV": 0.54, "below_conduction_band_eV": 4.84}, {"charges": "+1/0", "above_valence_band_eV": 0.81, "below_conduction_band_eV": 4.56}, {"charges": "0/-2", "above_valence_band_eV": 5.05, "below_conduction_band_eV": 0.32}]}, "structure": {"cell": {"a": 7.756, "b": 5.769, "c": 18.067, "beta": 92.02}, "sites": [["Ba", "2e", 0, 0.2347, 0.25], ["Ba", "2f", 0.5, 0.1926, 0.25], ["Ba", "4g", 0.0276, 0.2475, 0.5884], ["Ba", "4g", 0.4987, 0.2533, 0.5806], ["Sc", "4g", 0.2515, 0.2496, 0.4114], ["Al", "4g", 0.2226, 0.2581, 0.7715], ["Al", "4g", 0.2492, 0.2485, 0.0535], ["O", "2e", 0, 0.7205, 0.25], ["O", "4g", 0.0563, 0.2597, 0.1037], ["O", "4g", 0.2366, 0.0038, 0.4965], ["O", "4g", 0.238, 0.4933, 0.9923], ["O", "4g", 0.2444, 0.023, 0.8347], ["O", "4g", 0.2658, 0.4843, 0.3213], ["O", "4g", 0.3174, 0.1839, 0.6902], ["O", "4g", 0.4674, 0.251, 0.0889]], "relaxed_in": "r²SCAN", "starting_structure": "a guess, made by putting other elements into another crystal's structure, and relaxing or resizing it with learned potentials"}, "ground_state": {"method": "r²SCAN", "program": "our DFT code", "energy_above_hull_meV_per_atom": 0, "magnetic_order": "none"}, "notes_on_the_results": {"notes": ["VASP then ran HSE06 on five of the defect's structures and on the perfect cell, with the atoms held. Those are the states that were stable in r²SCAN or might become so, and the hybrid hasn't tested any other charge. The valence-band top is the perfect cell's highest level, moved by r²SCAN's step from its k-point to the true top, and the gap of 5.4 eV is HSE06's by our DFT code.", "As the Fermi level rises through the gap, the defect's charge goes from +2 to +1, then 0, then −2. (+2/+1) lies 0.54 eV above the valence-band top and 4.84 eV below the conduction-band bottom. (+1/0) lies 0.81 eV above the valence-band top and 4.56 eV below the conduction-band bottom. (0/−2) lies 5.05 eV above the valence-band top and 0.32 eV below the conduction-band bottom. It takes more than one electron at once, but there the charge −1 lies 0.07 eV higher, so near that a negative U isn't shown.", "Counting from the valence-band top, the study from r²SCAN's energies, in the same gap, has (+1/0) at 1.12 eV; (0/−2) at 5.04 eV. That study's energy at a charge of +1 isn't plain r²SCAN's, whose self-interaction tends to spread a carrier. The trapped hole's energy is taken from its orbital, as calculated in the same structure without that carrier.", "At a charge of 0, it has 5 O at 1.85 to 1.96 Å, where Sc had 6 O at 2.09 to 2.39 Å (of which 1 O is now 3.36 Å away), and lies 0.3 Å off the site, and one O atom has moved 1.0 Å towards the defect's site. At a charge of +1, with one unpaired electron and 93% of the atoms' spin on two O, it has 5 O at 1.84 to 1.97 Å, where Sc had 6 O at 2.09 to 2.39 Å (of which 1 O is now 3.57 Å away), and lies 0.3 Å off the site, and 2 O atoms have moved 0.9 to 1.0 Å off their sites. At a charge of −2, it has 5 O at 1.87 to 1.98 Å, where Sc had 6 O at 2.09 to 2.39 Å (of which 1 O is now 3.12 Å away), and lies 0.3 Å off the site, and one O atom has moved 1.1 Å towards the defect's site. At a charge of +2, it has 4 O at 1.75 to 1.82 Å, where Sc had 6 O at 2.09 to 2.39 Å (of which 2 O are now 2.37 to 3.50 Å away), and lies 0.7 Å off the site, and one O atom has moved 1.4 Å towards the defect's site, and two O have formed a bond of 1.52 Å.", "At a charge of +2, HSE06 leaves a force of 0.9 eV/Å, net of any in the perfect cell, on an atom, so that state might gain up to some tenths of an eV by relaxing. With self-interaction taken out, the study in r²SCAN traps a hole 1.12 eV from the valence-band top, at a charge of +1. Methods can differ by half an eV or more on such a carrier, even on one structure.", "In the study in r²SCAN, the last hole at a charge of +2 is bound hardly more deeply, if at all, than one that traps itself in the perfect crystal, which gains 0.86 eV with its self-interaction avoided. So it may belong or pass to the host, and that charge may not be stable. In the study in r²SCAN, the last electron at a charge of −2 is bound hardly more deeply, if at all, than one that traps itself in the perfect crystal, which gains perhaps 0.38 eV with its self-interaction avoided. So it may belong or pass to the host, and that charge may not be stable. HSE06 often makes so wide a gap too narrow, by a few tenths of an eV or, in the widest, by over 2 eV, so levels may lie further from one edge or both than is given, and one just inside the true gap may be missed."]}, "run_times": {"this_property": ["Our DFT code, r²SCAN single point (54 atoms, 12 k-points): 7 s on 16 vCPUs (AMD EPYC).", "Our DFT code, HSE06 single point with band energies (54 atoms, 8 k-points, bands at 1 k-point): 4.2 min on 32 vCPUs (Intel Xeon).", "Our DFT code, r²SCAN single point with band energies (54 atoms, 30 k-points, bands at 4 k-points): 17 s on 16 vCPUs (Intel Xeon).", "Our DFT code, r²SCAN DFPT Γ-point phonons, permittivity and Born charges with their ground state (54 atoms, 12 k-points, further k-points of its own for the field's response): 2.6 min on 16 vCPUs (AMD EPYC).", "pydefect, finite-size charge corrections, 30 runs: 2 to 12 s each on 4 vCPUs, summing to 2.0 min.", "Its runs, timed or not, include those on the perfect crystal, and the semilocal search for the defect's structures."]}}